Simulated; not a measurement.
{"formula": "SnGeO4", "space_group": "I4_1md", "property": "Pockels effect", "method": {"name": "r²SCAN perturbation theory for χ⁽²⁾, the Raman tensors, the Born charges and the vibrations at Γ, in a clamped cell at 0 K and at low optical frequency", "program": "The DFT code, with our own scripts for combining those by Veithen, Gonze and Ghosez's formula", "known_error": "In our tests on ten bulk crystals with gaps over 1.5 eV in r²SCAN, a main entry was typically 16% from the measured one and 0.6 to 1.3 times it, but three or four times off against films of AlN and GaN, and other entries were rougher."}, "notes": ["r is in Voigt's notation, with x, y and z along a, b and c. Symmetry gives the entries that aren't listed, and all change sign in the inverted crystal.", "Each largest value is over all polarisations of the light and directions of the field. The field's sense, which isn't given, is the one that makes r positive, and its parts' signs follow that.", "A field E changes the refractive index n by −n³rE/2.", "Where a cation has a lone pair, as Pb, Bi and Sn can, r²SCAN can greatly overstate the polar distortion, as it did in PbTiO₃ and Sn₂P₂S₆.", "The values leave out spin–orbit coupling.", "The remaining notes are on the crystal's structure and ground state.", "The gap of an oxide of Zn, Cd, In or tetravalent Sn in r²SCAN is often half the real one."], "values": {"largest_r_pm_per_V": 0.21, "largest_n3r_pm_per_V": 1.88, "largest_n3r_over_the_permittivity_along_the_field_pm_per_V": 0.19, "of_the_largest_r": {"light_polarised": "along c", "field": "along c", "electrons_part_pm_per_V": 0.04, "ions_part_pm_per_V": 0.16, "clamped_permittivity_along_the_field": 10.1, "vibrations_that_give_most": [{"frequency_cm-1": 466, "part_pm_per_V": 0.3, "kinetic_energy": "76% on O and 21% on Ge"}, {"frequency_cm-1": 539, "part_pm_per_V": -0.17, "kinetic_energy": "94% on O"}]}, "r_pm_per_V": {"r33": 0.21, "r13": 0.18, "r51": 0.03}, "electrons_parts_pm_per_V": {"r33": 0.04, "r13": -0.02, "r51": -0.01}, "ions_parts_pm_per_V": {"r33": 0.16, "r13": 0.2, "r51": 0.04}, "refractive_indices_for_light_polarised": {"across c": 2.005, "along c": 2.088}}, "structure": {"cell": {"a": 6.506, "c": 6.074}, "sites": [["Sn", "4a", 0, 0, 0], ["Ge", "4a", 0, 0, 0.497], ["O", "8b", 0, 0.1902, 0.2671], ["O", "8b", 0, 0.1944, 0.7327]], "relaxed_in": "r²SCAN", "starting_structure": "a calculated one from the Alexandria database"}, "ground_state": {"method": "r²SCAN", "program": "dft", "energy_above_hull_meV_per_atom": 50, "magnetic_order": "none"}, "notes_on_the_results": {"notes": ["The electrons' response keeps r²SCAN's own gap, which is about 1.9 eV on its k-mesh, though a mesh can miss the band edges. The cell is clamped, as above its acoustic resonances, so the part that a piezoelectric strain adds is left out.", "The product n³r is largest for about the same light and field as r.", "The ratio of n³r to the clamped permittivity along the field is largest for about the same light and field as r."]}, "run_times": {"this_property": ["r²SCAN DFPT Raman tensors and χ⁽²⁾ with their ground state (12 atoms, 4×4×4 k-mesh, 7×7×7 k-mesh for the density and further k-points of its own for the field's response): 2.1 min on 16 vCPUs (AMD EPYC).", "r²SCAN DFPT Γ-point phonons, permittivity and Born charges with their ground state (12 atoms, 5×5×5 k-mesh, further k-points of its own for the field's response): 35 s on 16 vCPUs (AMD EPYC).", "Together these used 44 vCPU-minutes."]}}